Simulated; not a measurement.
{"formula": "MgHfZn4", "space_group": "P6/mmm", "property": "relaxed structure and formation energy", "method": {"name": "r²SCAN", "program": "dft", "known_error": "On alloys and other crystals with few anions or none in our tests, it missed measured formation enthalpies by 0.05 eV per atom and volumes by 1.5% on average. Its competing phases and elements may have used any of our builds. Put on one zero, their energies agreed within 0.13 meV per atom in nine of ten, but about one magnetic run in fifty ended in another state."}, "notes": ["A learned potential took the relaxation's first steps, and DFT finished it. No distortion of lower symmetry was looked for, except any that an order of spins or orbitals brings, so the crystal may be unstable against one.", "The values with spin–orbit coupling rest on a further run, with no atom moved. All the others leave it out.", "The hull is built from a list of measured and predicted phases of these elements, in the same method. Most of those were relaxed by a learned potential and then loosely by DFT, which in a few left the potential's cell as it was.", "In our tests the cohesive energies of 22 transition metals missed by 0.4 eV per atom on average, and a compound carries its elements' errors in proportion.", "The states at the Fermi level are averaged over about 0.1 eV.", "The formation energy is relative to hcp Mg, hcp Hf and hcp Zn.", "Our list of phases has no other structure of this formula, so none was compared."], "structure": {"cell": {"a": 4.303, "c": 6.186}, "sites": [["Mg", "1a", 0, 0, 0], ["Hf", "1b", 0, 0, 0.5], ["Zn", "4h", "1/3", "2/3", 0.2678]], "relaxed_in": "r²SCAN", "before_relaxation": {"source": "a guess, made by putting other elements into another crystal's structure, and relaxing or resizing it with learned potentials", "space_group": "P6/mmm", "cell": {"a": 4.285, "c": 6.168}, "sites": [["Mg", "1a", 0, 0, 0], ["Hf", "1b", 0, 0, 0.5], ["Zn", "4h", "1/3", "2/3", 0.2632]]}}, "values": {"formation_energy_eV_per_atom": -0.239, "energy_above_hull_meV_per_atom": 0, "cohesive_energy_eV_per_atom": 2.57, "band_gap_eV": 0.0, "states_at_fermi_level_per_eV_per_atom": 0.27, "unenhanced_sommerfeld_coefficient_mJ_per_K2_per_mol_of_atoms": 0.63, "density_g_per_cm3": 7.77, "volume_Å3_per_atom": 16.53, "magnetic_order": "none", "formation_energy_with_spin_orbit_eV_per_atom": -0.237, "band_gap_with_spin_orbit_eV": 0.0, "states_at_fermi_level_with_spin_orbit_per_eV_per_atom": 0.27, "dimensions_of_bonding": 3, "is_polar": false, "nearest_neighbours_Å": {"Zn–Zn": 2.48, "Hf–Zn": 2.87, "Mg–Zn": 2.99}, "neighbours": {"Mg": "12 Zn at 2.99 Å and 2 Hf at 3.09 Å", "Hf": "12 Zn at 2.87 Å and 2 Mg at 3.09 Å", "Zn": "4 Zn (3 at 2.48 and 1 at 2.87 Å), 3 Hf at 2.87 Å and 3 Mg at 2.99 Å"}, "lowest_mixture_of_other_formulas": [{"formula": "HfZn2", "space_group": "Fd-3m", "share_of_atoms": 0.5, "formation_energy_eV_per_atom": -0.288, "structure_is_from": "the Materials Project"}, {"formula": "MgZn2", "space_group": "P6_3/mmc", "share_of_atoms": 0.5, "formation_energy_eV_per_atom": -0.165, "structure_is_from": "the Materials Project"}], "energy_above_that_mixture_meV_per_atom": -12}, "notes_on_the_results": {"notes": ["The relaxed crystal is itself among the listed phases, one built by analogy with a form of PrMgZn₄.", "No lower state came from starting with parallel or opposed spins."]}, "run_times": {"relaxation_and_ground_state": ["The learned potential PET-MAD, first guess at the structure, which DFT may not use (6 atoms): 15 s on 4 vCPUs (AMD EPYC).", "r²SCAN single point, 9 runs: from 6 s (6 atoms, 384 k-points, light settings) to 19 s (12 atoms, 192 k-points, spin-polarised, light settings) on 4 vCPUs (AMD EPYC), summing to 88 s.", "r²SCAN single point (12 atoms, 256 k-points, spin-polarised, light settings): 8 s on 16 vCPUs (AMD EPYC).", "r²SCAN relaxation (6 atoms, 486 k-points, 5 steps): 15 s on 4 vCPUs (AMD EPYC).", "r²SCAN single point with band energies (6 atoms, 567 k-points, bands at 182 k-points): 11 s on 4 vCPUs (AMD EPYC).", "r²SCAN single point with density of states (6 atoms, 245 k-points, 1,960-point k-mesh for the density of states): 9 s on 4 vCPUs (AMD EPYC).", "r²SCAN+SOC single point with density of states (6 atoms, 245 k-points, 1,960-point k-mesh for the density of states): 14 s on 16 vCPUs (AMD EPYC).", "Together these used 15 vCPU-minutes."]}}